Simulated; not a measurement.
{"formula": "CuAlTeSe", "space_group": "Cc", "property": "surface energy and band edges", "of": {"face": "(1 1 -1)", "terminations": ["Cu, with Se at 0.50 Å beneath it as cut", "Te, with Al at 0.68 Å, Te at 1.33 Å and Al at 2.09 Å beneath it as cut"]}, "method": {"name": "r²SCAN on a slab, with HSE06 for the band edges that are marked so", "program": "dft", "known_error": "In our tests on ten faces, ionisation energies were on average 0.4 eV off in HSE06 and 0.8 in r²SCAN, and up to 1.1 and 1.7 too low (MgO), and seven faces' affinities 0.3 and 0.4 eV off on average, and up to 0.9 and 1.2; the surface energy is untested."}, "notes": ["The cut breaks 8.0 Cu–Te (2.57 to 2.58 Å) and 2.7 Al–Se (2.43 Å) bonds per nm², for the two new faces together.", "The slab's two sides differ, so its energy and stress are their means, and any pair of numbers is in the order of the terminations.", "The slab is bare and stoichiometric. A learned potential (PET-OMat) chose its cut and starting positions, from which r²SCAN relaxed it, with its middle held. A reconstruction may have been missed.", "The values leave out spin–orbit coupling.", "The remaining notes are on the crystal's structure and ground state.", "r²SCAN puts Cu's and Ag's filled d levels too high, so such a compound's gap is typically 0.6 to 1.1 eV too narrow, and can close."], "caution": "Some of these results are doubtful; see the notes after them.", "structure": {"cell": {"a": 8.228, "b": 8.225, "c": 7.037, "beta": 124.99}, "sites": [["Cu", "4a", 0, 0.1375, 0], ["Al", "4a", 0.0245, 0.3869, 0.499], ["Te", "4a", 0.1355, 0.1218, 0.7498], ["Se", "4a", 0.1385, 0.3758, 0.2491]], "relaxed_in": "r²SCAN", "starting_structure": "a calculated one from the Open Quantum Materials Database", "slab": {"atoms": 32, "thickness_A": 20.7, "surface_cell": {"a": 5.82, "b": 7.08, "gamma": 113.8}}}, "values": {"mean_surface_energy_J_per_m2": 0.44, "ionisation_energy_eV": [5.06, 5.16], "electron_affinity_eV": [3.55, 3.65], "ionisation_energy_hse06_eV": [5.6, 5.67], "electron_affinity_hse06_eV": [3.43, 3.5], "mean_tensile_surface_stress_averaged_over_directions_N_per_m": 0.0, "outer_atoms_move_out_from_slab_middle_A": [{"Cu": -1.03}, {"Te": -0.01}]}, "ground_state": {"method": "r²SCAN", "program": "dft", "energy_above_hull_meV_per_atom": 16, "magnetic_order": "none"}, "notes_on_the_results": {"notes": ["Relaxing moves Cu atoms by up to 1.2 Å, so the values are of a face that has rearranged, and may no longer end as it was cut.", "Another cut of this face gives 0.45 J/m², as the mean of its two sides."]}, "run_times": {"this_property": ["The learned potential PET-OMat, first guess at the structure, which DFT may not use (8 atoms): 12 s on 4 vCPUs (AMD EPYC).", "The learned potential PET-OMat, screening and relaxations of candidate slabs, 3 runs (at most 128 atoms): from 52 s (1 face) to 3.5 min (14 faces) on 16 vCPUs (Intel Xeon), summing to 5.3 min.", "r²SCAN relaxation in a fixed cell, 12 runs (9 k-points, cell with vacuum): from 25 s (24 atoms, 5 steps) to 58 s (40 atoms, 5 steps) on 16 vCPUs (AMD EPYC), summing to 7.0 min.", "r²SCAN single point, 11 runs: from 13 s (8 atoms, 54 k-points) to 58 s (24 atoms, 9 k-points, cell with vacuum) on 4 vCPUs (AMD EPYC), summing to 5.8 min.", "r²SCAN single point, 14 runs (cell with vacuum): from 20 s (24 atoms, 12 k-points) to 62 s (32 atoms, 12 k-points) on 16 vCPUs (AMD EPYC), summing to 6.3 min.", "r²SCAN single point with band energies, 6 runs (cell with vacuum): from 56 s to 72 s (both of those: 32 atoms, 12 k-points, bands at 29 k-points) on 16 vCPUs (AMD EPYC), summing to 6.5 min.", "r²SCAN single point with band energies, 2 runs (8 atoms, bands at 1 k-point): 8 s (36 k-points) and 10 s (60 k-points) on 4 vCPUs (AMD EPYC).", "HSE06 single point with band energies (8 atoms, 60 k-points, bands at 3 k-points): 35 s on 16 vCPUs (AMD EPYC).", "HSE06 single point, 6 runs (24 atoms, cell with vacuum): from 5.1 min (4 k-points) to 12 min (6 k-points) on 16 vCPUs (AMD EPYC), summing to 46 min.", "Together these used 20 vCPU-hours.", "These runs were for 6 cuts of its faces together."]}}